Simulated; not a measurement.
{"formula": "Y8GeSb3Te4", "space_group": "R-3m", "property": "relaxed structure and formation energy", "method": {"name": "r²SCAN+rVV10", "program": "dft"}, "notes": ["A learned potential took the relaxation's first steps, and DFT finished it. No distortion of lower symmetry was looked for, except any that an order of spins or orbitals brings, so the crystal may be unstable against one.", "The values with spin–orbit coupling rest on a further run, with no atom moved. All the others leave it out.", "The hull is built from a list of measured and predicted phases of these elements, in the same method. Most of those were relaxed by a learned potential and then loosely by DFT, which in a few left the potential's cell as it was.", "In our tests the cohesive energies of 22 transition metals missed by 0.4 eV per atom on average, and a compound carries its elements' errors in proportion.", "The states at the Fermi level are averaged over about 0.1 eV.", "A label such as Y1 counts that element's sites, in the structure's order.", "The formation energy is relative to hcp Y (ferromagnetic in r²SCAN+rVV10, unlike the real metal; the moments lower that metal by about 40 meV per Y atom), diamond Ge, rhombohedral Sb and trigonal Te.", "Our list of phases has no other structure of this formula, so none was compared."], "structure": {"cell": {"a": 8.666, "c": 21.284}, "sites": [["Y", "6c", 0, 0, 0.2537], ["Y", "18h", 0.1599, 0.8401, 0.0768], ["Ge", "3a", 0, 0, 0], ["Sb", "9e", 0.5, 0, 0], ["Te", "3b", 0, 0, 0.5], ["Te", "9d", 0.5, 0, 0.5]], "relaxed_in": "r²SCAN+rVV10", "before_relaxation": {"source": "a calculated one from the Alexandria database", "space_group": "R-3m", "cell": {"a": 8.714, "c": 21.447}, "sites": [["Y", "6c", 0, 0, 0.2538], ["Y", "18h", 0.1597, 0.8403, 0.0766], ["Ge", "3a", 0, 0, 0], ["Sb", "9e", 0.5, 0, 0], ["Te", "3b", 0, 0, 0.5], ["Te", "9d", 0.5, 0, 0.5]]}}, "values": {"formation_energy_eV_per_atom": -1.515, "energy_above_hull_meV_per_atom": 4, "cohesive_energy_eV_per_atom": 5.09, "band_gap_eV": 0.0, "states_at_fermi_level_per_eV_per_atom": 0.35, "unenhanced_sommerfeld_coefficient_mJ_per_K2_per_mol_of_atoms": 0.83, "density_g_per_cm3": 5.97, "volume_Å3_per_atom": 28.84, "magnetic_order": "none", "formation_energy_with_spin_orbit_eV_per_atom": -1.511, "band_gap_with_spin_orbit_eV": 0.0, "states_at_fermi_level_with_spin_orbit_per_eV_per_atom": 0.35, "dimensions_of_bonding": 3, "is_polar": false, "nearest_neighbours_Å": {"Y–Ge": 2.9, "Y–Sb": 3.02, "Y–Te": 3.11}, "neighbours": {"Y1": "3 Sb at 3.02 Å and 3 Te at 3.11 Å", "Y2": "1 Ge at 2.90 Å, 2 Sb at 3.03 Å and 3 Te (2 at 3.11 and 1 at 3.23 Å)", "Ge": "6 Y at 2.90 Å [octahedron]", "Sb": "6 Y (2 at 3.02 and 4 at 3.03 Å) [octahedron, angles 84 to 96°]", "Te1": "6 Y at 3.23 Å [TeY₆ octahedron]", "Te2": "6 Y at 3.11 Å [TeY₆ octahedron, angles 84 to 96°]"}, "lowest_mixture_of_other_formulas": [{"formula": "Y3Sb2Te", "space_group": "Immm", "share_of_atoms": 0.562, "formation_energy_eV_per_atom": -1.506, "structure_is_from": "OQMD"}, {"formula": "Y3GeTe2", "space_group": "C2/m", "share_of_atoms": 0.312, "formation_energy_eV_per_atom": -1.526, "structure_is_by_analogy": true}, {"formula": "Y6GeTe5", "space_group": "C2/m", "share_of_atoms": 0.125, "formation_energy_eV_per_atom": -1.56, "structure_is_from": "Alexandria"}], "energy_above_that_mixture_meV_per_atom": 4}, "notes_on_the_results": {"notes": ["Through its 3 Te, each Y shares edges with 3 Y, and corners with 9 Y (Y–Te–Y 84 to 180°). That count leaves out Ge and Sb.", "No lower state came from starting with parallel spins."], "on_the_method": {"known_error": "On compounds with a large volume per atom in our tests, it missed measured formation enthalpies by 0.06 eV per atom and volumes by 1.7% on average. Its competing phases and elements may have used any of our builds. Put on one zero, their energies agreed within 0.13 meV per atom in nine of ten, but about one magnetic run in fifty ended in another state."}}, "run_times": {"relaxation_and_ground_state": ["The learned potential PET-MAD, first guess at the structure, which DFT may not use (16 atoms): 13 s on 4 vCPUs (AMD EPYC).", "r²SCAN+rVV10 single point, 2 runs (16 atoms): 16 s (4×4×4 k-mesh, light settings) and 20 s (3×3×3 k-mesh, spin-polarised) on 4 vCPUs.", "r²SCAN+rVV10 single point, 3 runs (16 atoms): from 7 s (4×4×4 k-mesh, spin-polarised, light settings) to 34 s (8×8×8 k-mesh) on 16 vCPUs (AMD EPYC), summing to 51 s.", "r²SCAN+rVV10 relaxation (16 atoms, 108 k-points, 4 steps): 15 s on 16 vCPUs (AMD EPYC).", "r²SCAN+rVV10 single point with band energies (16 atoms, 5×5×5 k-mesh, bands at 65 k-points): 14 s on 16 vCPUs (AMD EPYC).", "r²SCAN+rVV10 single point with density of states (16 atoms, 50 k-points, 400-point k-mesh for the density of states): 10 s on 16 vCPUs (AMD EPYC).", "r²SCAN+rVV10+SOC single point with density of states (16 atoms, 50 k-points, 400-point k-mesh for the density of states): 36 s on 16 vCPUs (AMD EPYC).", "Together these used 37 vCPU-minutes."]}}